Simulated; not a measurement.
{"formula": "Rb2ZnH4", "space_group": "Pnma", "property": "point defect", "of": {"defect": "interstitial H"}, "method": {"name": "HSE06 supercell at one k-point, with the atoms held where r²SCAN left them after a search in PBEsol, and corrected for its size", "program": "VASP 6.6.1, with our DFT code for the band gap and the permittivities, and pydefect 0.10.1 for the correction", "known_error": "Hydrogen's levels were 0.09 eV from measured ones on average in eight semiconductors, though in wide gaps it came out deep where a shallow state is also seen."}, "notes": ["Charges from +1 to −1 were calculated, in a supercell of 56 atoms whose images lie 10.1 Å apart. There, at one mean-value k-point, away from Γ, VASP relaxed twelve defect structures with PBEsol, and then, with r²SCAN, the best at each charge that the defect held. A relaxation stops, often at its first step in the second functional, once it is predicted to gain under 4 meV more in the first or 8 meV in the second, and that gain is counted. One that runs out of steps may have up to 50 meV left. The size correction (after Kumagai and Oba) uses a static permittivity of 6.5 to 7.2 by axis.", "Only its likeliest places were calculated, so a lower one may have been missed. Only the nearest neighbours are listed, so longer bonds may be left out.", "The remaining notes are on the crystal's structure and ground state.", "The gap in r²SCAN is typically 20 to 30% too narrow, by our tests."], "caution": "Some of these results are doubtful; see the notes after them.", "structure": {"cell": {"a": 8.142, "b": 5.997, "c": 10.55}, "sites": [["Rb", "4c", 0.0172, 0.25, 0.185], ["Rb", "4c", 0.3407, 0.25, 0.9045], ["Zn", "4c", 0.2578, 0.25, 0.5825], ["H", "4c", 0.1949, 0.25, 0.4337], ["H", "4c", 0.459, 0.25, 0.5937], ["H", "8d", 0.1835, 0.0261, 0.652]], "relaxed_in": "r²SCAN", "starting_structure": "a calculated one from the Materials Project"}, "values": {"host_band_gap_eV": 5.19, "stable_charges": [1, -1], "transition_levels": [{"charges": "+1/-1", "above_valence_band_eV": 3.27, "below_conduction_band_eV": 1.92}]}, "ground_state": {"method": "r²SCAN", "program": "our DFT code", "energy_above_hull_meV_per_atom": 0, "magnetic_order": "none"}, "notes_on_the_results": {"notes": ["VASP then ran HSE06 on three of the defect's structures and on the perfect cell, with the atoms held. Those are the states that were stable in r²SCAN or might become so, and the hybrid hasn't tested any other charge. The valence-band top is the perfect cell's highest level, moved by r²SCAN's step from its k-point to the true top, and the gap of 5.2 eV is HSE06's by our DFT code.", "As the Fermi level rises through the gap, the defect's charge goes from +1 to −1. (+1/−1) lies 3.27 eV above the valence-band top and 1.92 eV below the conduction-band bottom. It takes more than one electron at once (negative U), and there the charge 0 lies 0.16 eV higher.", "Counting from the valence-band top, the study from r²SCAN's energies, in the same gap, has (+1/−1) at 3.22 eV.", "At a charge of −1, it has 1 Zn at 1.65 Å. At a charge of +1, it has 1 H at 0.80 Å.", "HSE06 often makes so wide a gap too narrow, by a few tenths of an eV or, in the widest, by over 2 eV, so levels may lie further from one edge or both than is given, and one just inside the true gap may be missed."]}, "run_times": {"this_property": ["Our DFT code, r²SCAN single point (28 atoms, 24 k-points): 13 s on 4 vCPUs (AMD EPYC).", "Our DFT code, HSE06 single point with band energies (28 atoms, 18 k-points, bands at 4 k-points): 2.6 min on 16 vCPUs (AMD EPYC).", "Our DFT code, r²SCAN single point with band energies (28 atoms, 54 k-points, bands at 4 k-points): 7 s on 16 vCPUs (AMD EPYC).", "Our DFT code, r²SCAN DFPT Γ-point phonons, permittivity and Born charges with their ground state (28 atoms, 24 k-points, further k-points of its own for the field's response): 58 s on 16 vCPUs (AMD EPYC).", "pydefect, finite-size charge corrections, 14 runs: 2 s each on 4 vCPUs, summing to 28 s.", "Its runs, timed or not, include those on the perfect crystal, and the semilocal search for the defect's structures."]}}